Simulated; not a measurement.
{"formula": "HoAsO4", "space_group": "I4_1/amd", "property": "point defect", "of": {"defect": "Cl on O's site"}, "method": {"name": "r²SCAN supercell at one k-point, searched from several starting structures in PBEsol, relaxed in VASP, given its energies by single points in our DFT code, corrected for its size, and set against HSE06's band edges", "program": "VASP 6.6.1 for the supercells' structures, with our DFT code for their energies, our DFT code for the band edges and the permittivity, and pydefect 0.10.1 for the correction", "known_error": "Twenty donors' levels were 0.15 eV from measured ones on average, but the seven deeper than 0.1 eV were 0.4 off and the worst 1.4; formation energies were 0.5 eV off for Schottky and Frenkel pairs, nearly all in halides, and a like calculation of neutral oxygen vacancies was 0.8 eV off. All those tests but the oxygen vacancies' had VASP's energies for the supercells, and not our DFT code's. The cells weren't relaxed again in our DFT code, which would usually change the energies only slightly. A capture's relaxation and emission peak are more sensitive to that."}, "notes": ["Charges from +1 to −1 were calculated, in a supercell of 72 atoms whose images lie 9.9 Å apart. There, at one mean-value k-point, away from Γ, VASP relaxed twelve defect structures with PBEsol, and then, with r²SCAN, the best at each charge that the defect held. A relaxation stops, often at its first step in the second functional, once it is predicted to gain under 4 meV more in the first or 8 meV in the second, and that gain is counted. One that runs out of steps may have up to 50 meV left. The size correction (after Kumagai and Oba) uses a static permittivity of 8.8 to 10.1 by axis.", "Aligned by the mean electrostatic potential, HSE06's valence-band top lies 0.82 eV below r²SCAN's, and its conduction-band bottom 0.44 eV above r²SCAN's, whose gap is 4.81 eV with the supercell's settings. The 4f electrons of Ho are held in the core, so any band edge, level or trapping that they would bring is left out. Unless it is said below, a deep level stays put while those edges move, so its depth changes by that edge's shift.", "The remaining notes are on the crystal's structure and ground state.", "Ho is calculated as trivalent, with its 4f electrons held in the core, so their moment and levels are left out. Its PAW file is pslibrary's, regenerated with an added f projector that was set by agreement with VASP.", "The gap in r²SCAN is usually too narrow, but the 4f levels that are left out, above all Pr's and Tb's, can really lie inside a wide gap, and make the real one narrower still."], "caution": "Some of these results are doubtful; see the notes after them.", "values": {"host_band_gap_eV": 6.07, "stable_charges": [1, -1], "transition_levels": [{"charges": "+1/-1", "above_valence_band_eV": 3.63, "below_conduction_band_eV": 2.44}], "formation_energy_with_fermi_level_at_valence_band_top_eV": {"+1": -0.82, "0": 3.01, "-1": 6.43}, "formation_energy_with_fermi_level_in_mid_gap_eV": 2.21, "growth_for_these_energies": {"favours_the_defect": "most", "chemical_potentials_from_elements_at_0_K_eV": {"Cl": -1.2, "O": -2.21}, "in_equilibrium_with": ["elemental As", "Cl₂ gas at 1000 K and 1 bar", "solid HoOCl (structure by analogy)"]}, "capture_of_a_carrier": {"charge_before": -1, "captures": "hole", "zero_phonon_line_eV": 3.42, "relaxation_energy_eV": 1.29, "mean_phonon_energy_meV": 59, "huang_rhys_factor": 21.6, "classical_barrier_to_nonradiative_capture_eV": 0.89, "emission_peak_if_radiative_eV": 2.14, "emission_width_at_300_K_eV": 0.72}}, "structure": {"origin_choice": 2, "cell": {"a": 7.027, "c": 6.264}, "sites": [["Ho", "4a", 0, 0.75, 0.125], ["As", "4b", 0, 0.25, 0.375], ["O", "16h", 0, 0.068, 0.1995]], "relaxed_in": "r²SCAN", "starting_structure": "a calculated one from the Materials Project"}, "ground_state": {"method": "r²SCAN", "program": "our DFT code", "energy_above_hull_meV_per_atom": 0, "magnetic_order_without_4f_moments": "none"}, "notes_on_the_results": {"notes": ["The formation energies and levels are from single points in our DFT code with r²SCAN, at the same k-point, on the structures that VASP relaxed: the perfect cell's and the defect's at charges of +1, 0 and −1. The elements' energies are our DFT code's too, as the chemical potentials are. The structures, the spins, the orbitals that decide which states count and the relaxation that follows a capture are VASP's. So are r²SCAN's own gap and band edges above, and the energy by which the perfect crystal traps a carrier, which therefore compares only roughly with the energies here. Our DFT code holds the 4f electrons of Ho in the core too, with an f projector that was set by agreement with VASP.", "The level (+1/−1) takes more than one electron at once (negative U), and there the charge 0 lies 0.20 eV higher.", "At a charge of +1, it has 1 As at 2.13 Å and 2 Ho at 2.62 to 2.76 Å, where O had 1 As at 1.69 Å and 2 Ho at 2.28 to 2.40 Å, and lies 0.5 Å off the site. At a charge of −1, it has 2 Ho at 2.48 to 2.63 Å, 6 O at 2.77 to 2.99 Å and 1 As at 2.86 Å, where O had 1 As at 1.69 Å, 2 Ho at 2.28 to 2.40 Å and 6 O at 2.56 to 3.01 Å, and one As atom has moved 1.2 Å away from the defect's site.", "At a charge of −1 the defect can capture a hole from the valence-band top, which frees 3.42 eV. The atoms then move, by 3.4 amu^½ Å in mass-weighted distance, and give 1.29 eV to phonons, so the emission peaks at 2.14 eV. Of that relaxation, 0.24 eV is the correction for the cell's size, mostly for the ions' polarisation beyond it. The motion and its forces are only those within the cell. By the forces that set off that motion, the phonons' mean energy is 59 meV, and so the Huang–Rhys factor is 22. That makes the band 0.65 eV wide at half its height in the cold, and 0.72 eV at 300 K. The two states' parabolas cross 0.89 eV up, which is the classical barrier to capture without light. Any error in HSE06's gap passes into these energies. This capture is at the level (0/−1), 3.42 eV above the valence-band top and 2.65 eV below the conduction-band bottom. That isn't among the levels above, since the state at a charge of 0 misses being stable by 0.20 eV where it comes nearest. In that state, with one unpaired electron and 77% of the atoms' spin on one As and three O, it has 2 Ho at 2.52 to 2.66 Å, 1 As at 2.56 Å and 6 O at 2.74 to 3.00 Å, where O had 1 As at 1.69 Å, 2 Ho at 2.28 to 2.40 Å and 6 O at 2.56 to 3.01 Å, and one As atom has moved 1.0 Å away from the defect's site. Stiff modes rule the phonons' mean energy, so the Huang–Rhys factor is a lower bound. The hole is taken from its band's edge, though by this method it first traps itself in this crystal, by 0.62 eV, which would lower the zero-phonon line by as much. In our tests in GaN, this method's emission peaks were 0.15 to 0.9 eV too low.", "Cl₂ and O₂ are taken as no richer than at 1000 K and 1 bar, and all else is at 0 K. With the Fermi level less than 0.82 eV above the valence-band top its energy is below zero, so it would form until it had pushed the Fermi level back. The supercell's shape and volume were held, and the strain around this Cl reaches its images, so the formation energies may be too high or too low.", "Only the nearest neighbours are listed, so longer bonds may be left out. HSE06 often makes so wide a gap too narrow, by a few tenths of an eV or, in the widest, by over 2 eV, so levels may lie further from one edge or both than is given, and one just inside the true gap may be missed. The edges' error also passes into the formation energies of charged states, and of those with a shallow or localised carrier.", "The remaining notes are on the crystal's structure and ground state.", "Only estimates put some other structures of this formula higher, so one may still be lower. They rest partly on a stored DFT result in our DFT code's r²SCAN+rVV10, shifted by a fit to the scale of our DFT code's r²SCAN, and partly on a structure that a learned potential relaxed, and DFT didn't."]}, "run_times": {"this_property": ["Our DFT code, r²SCAN single point (12 atoms, 4×4×4 k-mesh): 6 s on 4 vCPUs (AMD EPYC).", "Our DFT code, HSE06 single point with band energies (12 atoms, 32 k-points, bands at 2 k-points): 26 s on 16 vCPUs (AMD EPYC).", "Our DFT code, r²SCAN single point with band energies (12 atoms, 5×5×5 k-mesh, bands at 4 k-points): 6 s on 4 vCPUs (AMD EPYC).", "Our DFT code, r²SCAN DFPT Γ-point phonons, permittivity and Born charges with their ground state (12 atoms, 4×4×4 k-mesh, 4×4×4 k-mesh for the field's response in a reduced basis, 8×8×8 k-mesh for the sum of the electric susceptibility): 3.0 min on 16 vCPUs (AMD EPYC).", "pydefect, finite-size charge corrections, 11 runs: 2 to 3 s each on 4 vCPUs (AMD EPYC), summing to 24 s.", "Our DFT code, r²SCAN single point, 4 runs (72 atoms, 1 k-point): from 15 s to 27 s (spin-polarised) on 16 vCPUs (Intel Xeon), summing to 77 s.", "Its runs, timed or not, include those on the perfect crystal, and any on an element, but not those behind its hull of competing phases."]}}